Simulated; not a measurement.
{"formula": "ZrAl3", "space_group": "Pm-3m", "property": "surface energy and work function", "of": {"face": "(1 1 0)", "termination": "half a plane of ZrAl, with 2 Al at 1.45 Å beneath it as cut"}, "method": {"name": "r²SCAN on a slab", "program": "dft", "known_error": "In our r²SCAN tests, work functions were 0.2 eV too low on average and up to 0.7 (37 faces of 16 crystals), and five elements' mean surface energies within 21% of measurement; compounds' are untested."}, "notes": ["The surface stress is rough: in our test on one face of a metal, it went from 0.8 to 1.9 N/m with the mesh and the thickness.", "The cut leaves half of one plane on each side, and a face that ends in a whole plane can have very different values.", "The cut breaks 25.4 Al–Al (2.89 Å) and 25.4 Zr–Al (2.89 Å) bonds per nm², for the two new faces together.", "The slab is bare and stoichiometric. A learned potential (PET-OMat) chose its cut and starting positions, from which r²SCAN relaxed it. A reconstruction may have been missed, and no other thickness was tried.", "The remaining notes are on the crystal's structure and ground state.", "A real form can lie above another if it is made at high pressure or temperature. DFT can also misrank two forms, as r²SCAN puts rutile above anatase, and hcp Co above bcc."], "values": {"surface_energy_J_per_m2": 1.45, "work_function_eV": 3.99, "tensile_surface_stress_averaged_over_directions_N_per_m": 2.1, "outer_atoms_move_out_from_slab_middle_A": {"Al": 0.01, "Zr": -0.15}}, "measured": ["Measured on ZrAl3 (phase not stated): work function 3.31 eV (1400 K, approximate)."], "structure": {"cell": {"a": 4.086}, "sites": [["Zr", "1a", 0, 0, 0], ["Al", "3c", 0, 0.5, 0.5]], "relaxed_in": "r²SCAN", "starting_structure": "a calculated one from the Materials Project", "slab": {"atoms": 40, "thickness_A": 14.4, "surface_cell": {"a": 5.78, "b": 8.17, "gamma": 90.0}}}, "ground_state": {"method": "r²SCAN", "program": "dft", "energy_above_hull_meV_per_atom": 24, "magnetic_order": "none"}, "notes_on_the_results": {"notes": ["Another cut of this face gives 1.58 J/m², as the mean of its two sides.", "Another cut of this face gives 1.53 J/m².", "The remaining notes are on the crystal's structure and ground state.", "The crystal lies 24 meV per atom above another structure of this formula, a measured one (COD 2100751) in space group I4/mmm."]}, "run_times": {"this_property": ["The learned potential PET-OMat, first guess at the structure, which DFT may not use (4 atoms): 9 s on 4 vCPUs (AMD EPYC).", "The learned potential PET-OMat, screening and relaxations of candidate slabs, 3 runs (at most 112 atoms): from 21 s (1 face) to 76 s (8 faces) on 16 vCPUs, summing to 2.1 min.", "r²SCAN relaxation in a fixed cell (28 atoms, 49 k-points, cell with vacuum, 5 steps): 10 s on 16 vCPUs (AMD EPYC).", "r²SCAN single point (28 atoms, 100 k-points, cell with vacuum): 6 s on 16 vCPUs (AMD EPYC).", "r²SCAN single point (4 atoms, 2,800 k-points): 21 s on 4 vCPUs (Intel Xeon 6975P-C).", "r²SCAN relaxation in a fixed cell, 4 runs (cell with vacuum): from 14 s (16 atoms, 81 k-points, 5 steps) to 45 s (40 atoms, 35 k-points, 4 steps) on 16 vCPUs, summing to 1.7 min.", "r²SCAN single point, 4 runs: from 10 s (4 atoms, 3,136 k-points) to 32 s (8 atoms, 1,610 k-points) on 4 vCPUs (AMD EPYC), summing to 91 s.", "r²SCAN single point, 3 runs (cell with vacuum): from 14 s (20 atoms, 140 k-points) to 43 s (40 atoms, 70 k-points) on 16 vCPUs (AMD EPYC), summing to 86 s.", "Together these used 96 vCPU-minutes.", "These runs were for 5 cuts of its faces together."]}}